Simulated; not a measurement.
{"formula": "CsSnCl3", "space_group": "Pm-3m", "property": "the gap in a hybrid that is tuned to an exact condition in this crystal", "method": {"name": "an optimally tuned hybrid, starting from the crystal as relaxed in r²SCAN+rVV10", "program": "Our DFT code; Quantum ESPRESSO 7.5 and the patched development version 8.0dev_s227 for the tuning; Wannier90 4.0.3", "run_in": "an optimally tuned hybrid with spin–orbit coupling", "in_general": "It is a PBE-based variant of Wing et al.'s hybrid (arXiv:2012.03278). Exact exchange has a share 1/ε∞ at long range. At short range it is tuned until removing an electron from a valence Wannier function costs its level's depth. Elements beyond Ni bring spin–orbit coupling. On 16 simple solids' measured cells, ours missed measured gaps by 0.13 eV on average, 0.4 at worst, allowing for omitted zero-point motion. Quantum ESPRESSO gives the energies, Wannier90 the function, pydefect the images' term and our DFT code the bands. Our own scripts find the share and the function's level and spread, and take spin–orbit coupling and off-mesh edges from a simpler hybrid.", "caveats": ["With r²SCAN's permittivity in place of a hybrid's, this version's gaps lay 0.1 eV under the published method's on average in 16 solids, and 0.3 eV under at most."]}, "notes": ["The crystal as relaxed in r²SCAN+rVV10 was calculated, with no atom moved, in a hybrid based on PBE whose share of exact exchange changes smoothly with the distance between electrons, from one value to another, and is half-way at 1.3 Å. That distance, set by a range parameter of 0.2 per bohr, is held fixed. Quantum ESPRESSO and Wannier90 tuned the share, and our DFT code gave the bands."], "caution": "Some of these results are doubtful; see the notes after them.", "values": {"band_gap_by_the_optimally_tuned_hybrid_in_eV": 1.21, "excess_of_the_least_direct_gap_over_the_band_gap_by_the_optimally_tuned_hybrid_in_eV": 0, "tuned_share_of_exact_exchange_at_short_range_in_%": 41.1, "spread_of_the_Wannier_function_that_it's_tuned_on_in_Å²": 1.42}, "structure": {"cell": {"a": 5.521}, "sites": [["Cs", "1a", 0, 0, 0], ["Sn", "1b", 0.5, 0.5, 0.5], ["Cl", "3c", 0, 0.5, 0.5]], "relaxed_in": "r²SCAN+rVV10", "starting_structure": "a calculated one from the Materials Project"}, "notes_on_the_results": {"notes": ["At long range the share is 19.3%, the inverse of the electronic permittivity, which by perturbation theory in r²SCAN is 5.17.", "The share at short range was tuned on a Wannier function of the topmost isolated valence bands (13 per formula unit). Of the functions nearest to Cl, which make up 49% of the levels near the valence top, it had the highest mean level in a first trial. Its centre is at Cl, and its spread is 1.42 Å². The functions nearest to Sn make up 51%, and tuning on one of them could move the gap by a few tenths of an eV or more.", "In exact theory, taking an electron out of the highest filled level costs just that level's depth. A solid's bands are too spread out to show whether a hybrid obeys this, so it is asked of the function. In a cell of 20 atoms, with 0.46 eV added for the hole's periodic images, taking the electron out cost 0.38 eV more than the depth at a share of 28%, and 0.03 eV more than the depth at a share of 40%. A straight line through those gives the tuned share, 41.1%. An error of a tenth in the images' term would move that by 1.6 points.", "Band gap in the tuned hybrid, with spin–orbit coupling: 1.21 eV, direct, at R. Without the coupling the band gap is 1.61 eV."]}, "run_times": {"this_calculation": ["Our DFT code, r²SCAN DFPT permittivity and Born charges with their ground state (5 atoms, 128 k-points, 432-point k-mesh for the density and further k-points of its own for the field's response): 54 s on 4 vCPUs (Intel Xeon Platinum 8488C).", "pydefect, image-charge correction: 1 s on 4 vCPUs (AMD EPYC).", "Our DFT code, PBE-based global hybrid single point (5 atoms, 5×5×5 k-mesh): 15 s on 16 vCPUs (Intel Xeon).", "Our DFT code, PBE-based global hybrid single point with band energies (5 atoms, 5×5×5 k-mesh, bands at 1 k-point): 23 s on 16 vCPUs (Intel Xeon).", "Our DFT code, range-separated hybrid single point (5 atoms, 5×5×5 k-mesh): 20 s on 16 vCPUs (Intel Xeon).", "Our DFT code, r²SCAN+SOC single point with band energies (5 atoms, 5×5×5 k-mesh, with a search for the band edges over many further k-points): 14 s on 4 vCPUs (Intel Xeon Platinum 8259CL).", "Our DFT code, PBE-based global hybrid+SOC single point with band energies (5 atoms, 5×5×5 k-mesh, bands at 1 k-point): 4.7 min on 16 vCPUs (Intel Xeon)."]}}